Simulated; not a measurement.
{"formula": "Ta5Ru6Rh", "space_group": "Immm", "property": "electric field gradients and quadrupole couplings", "method": {"name": "r²SCAN", "program": "dft", "known_error": "In our tests on 74 crystals, 83 quadrupole couplings of various elements lay typically 10% from the measured ones, and within 25% four times in five, though small ones can be far off."}, "notes": ["The gradients are for atoms at rest. Vzz is the tensor's principal value of largest size. A coupling is the size of eQVzz/h, for the isotope's tabulated quadrupole moment Q (Stone, IAEA, INDC(NDS)-0833, 2021). A site's number counts its element's sites in the structure's order.", "Spin–orbit coupling is left out, which can move the gradients at and beside Ta. In our tests it moved some heavy elements' by next to nothing, and Bi's in Bi₂Se₃ by over half."], "caution": "Some of these results are doubtful; see the notes after them.", "values": {"sites": {"Ta1": {"Vzz_1e21_V_per_m2": -12.8, "asymmetry": 0.03, "isotope": "181Ta", "quadrupole_coupling_size_MHz": 978, "highest_NQR_line_MHz": 210}, "Ta2": {"Vzz_1e21_V_per_m2": -6.49, "asymmetry": 0.17, "isotope": "181Ta", "quadrupole_coupling_size_MHz": 497, "highest_NQR_line_MHz": 106}, "Ta3": {"Vzz_1e21_V_per_m2": 2.4, "asymmetry": 0.67, "isotope": "181Ta", "quadrupole_coupling_size_MHz": 184, "highest_NQR_line_MHz": 37.6}, "Ru1": {"Vzz_1e21_V_per_m2": 4.03, "asymmetry": 0.03, "Vzz_axis": "along c", "isotope": "101Ru", "quadrupole_coupling_size_MHz": 44.8, "highest_NQR_line_MHz": 13.4}, "Ru2": {"Vzz_1e21_V_per_m2": -3.52, "asymmetry": 0.8, "Vzz_axis": "along its bonds to Rh and Ta", "isotope": "101Ru", "quadrupole_coupling_size_MHz": 39.2, "highest_NQR_line_MHz": 10.7}, "Rh": {"Vzz_1e21_V_per_m2": -3.76, "asymmetry": 0.11}}}, "structure": {"cell": {"a": 4.253, "b": 6.854, "c": 12.707}, "sites": [["Ta", "2a", 0, 0, 0], ["Ta", "4i", 0, 0, 0.36], ["Ta", "4j", 0.5, 0, 0.1816], ["Ru", "4h", 0, 0.282, 0.5], ["Ru", "8l", 0, 0.2315, 0.1686], ["Rh", "2d", 0.5, 0, 0.5]], "relaxed_in": "r²SCAN", "starting_structure": "a calculated one from the Alexandria database"}, "ground_state": {"method": "r²SCAN", "program": "dft", "energy_above_hull_meV_per_atom": 31, "magnetic_order": "none"}, "notes_on_the_results": {"notes": ["By Löwdin's projections, Ru1's d orbitals hold 7.37 electrons, and dxy + dx²−y² − (dxz + dyz)/2 − dz² is +0.06, with z along the axis of Vzz; Ru2's d orbitals hold 7.34 electrons, and dxy + dx²−y² − (dxz + dyz)/2 − dz² is −0.04, with z along the axis of Vzz. These counts move charge from anions to cations, so they compare only between sites with like neighbours, and to about 0.03 electron. A positive imbalance makes Vzz more positive, but uneven p orbitals, which aren't counted, often outweigh it.", "At Ta1, Ta2, Ta3 and Rh, a coarser mesh of k-points may change the gradient by up to a quarter, or by 0.04 × 10²¹ V/m² where it is small."]}, "run_times": {"this_property": ["r²SCAN single point with electric field gradients (12 atoms, 1,080 k-points): 18 s on 16 vCPUs (AMD EPYC).", "r²SCAN single point with electric field gradients (12 atoms, 480 k-points): 30 s on 4 vCPUs (AMD EPYC).", "r²SCAN single point (12 atoms, 480 k-points): 42 s on 4 vCPUs (AMD EPYC).", "Together these used 9.6 vCPU-minutes."]}}